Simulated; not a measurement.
{"formula": "K4OsO4", "space_group": "C2/m", "property": "magnetic ordering temperature, exchange couplings and magnons", "method": {"name": "r²SCAN fit to collinear orders' energies, with a classical Monte Carlo", "program": "The DFT code and UppASD 6.0.2", "known_error": "On insulators in our tests, it came within a quarter of the measured ordering temperature for 8 of 17, and was mostly too high."}, "notes": ["These values belong to the calculated collinear order, which may well not be the real one, and another order would have others.", "The couplings are from the energies of collinear orders, with the relaxed crystal held. 20 runs were made, in cells of up to 36 atoms. The k-meshes have 30 to 72 points.", "The model leaves out anisotropy, which can hold a collinear order against a small gain.", "The Curie–Weiss temperature is much rougher than an ordering temperature, and can have the wrong sign where couplings compete.", "A coupling's neighbours are the number of such pairs that an atom of its first site has, on average.", "With the same couplings, quantum spins S would have mean-field and Curie–Weiss temperatures (S + 1)/S times as large as these classical ones.", "The values leave out spin–orbit coupling.", "The remaining notes are on the crystal's structure and ground state.", "The magnetic orders were compared without spin–orbit coupling, which is strong on Os, and can change which is lowest.", "r²SCAN can choose the wrong magnetic order, or give one to a crystal that really has none."], "caution": "Some of these results are doubtful; see the notes after them.", "structure": {"cell": {"a": 9.222, "b": 6.278, "c": 6.153, "beta": 106.29}, "sites": [["K", "4i", 0.1922, 0, 0.5836], ["K", "4i", 0.3774, 0, 0.1359], ["Os", "2a", 0, 0, 0], ["O", "8j", 0.1077, 0.2128, 0.199]], "relaxed_in": "r²SCAN", "starting_structure": "a calculated one, made by putting other elements into a structure from the Materials Project or the Crystallography Open Database and relaxing it with the learned potential PET-OMat"}, "values": {"neel_temperature_K": null, "mean_field_temperature_K": null, "curie_weiss_temperature_K": -5.4, "model_keeps_the_order": false, "magnon_bandwidth_meV": null, "mean_spins_with_what_they_induce_μB": {"Os": 2.0}, "chief_couplings": [{"pair": "Os–Os", "distance_Å": 5.58, "neighbours": 4, "spins": "half opposed", "J_meV": 0.12}, {"pair": "Os–Os", "distance_Å": 6.15, "neighbours": 2, "spins": "opposed", "J_meV": -0.46}, {"pair": "Os–Os", "distance_Å": 6.28, "neighbours": 2, "spins": "opposed", "J_meV": -0.28}, {"pair": "Os–Os", "distance_Å": 7.28, "neighbours": 4, "spins": "half opposed", "J_meV": -0.08}, {"pair": "Os–Os", "distance_Å": 8.79, "neighbours": 4, "spins": "parallel", "J_meV": -0.02}]}, "ground_state": {"method": "r²SCAN", "program": "dft", "energy_above_hull_meV_per_atom": 11, "magnetic_order": "antiferromagnetic"}, "notes_on_the_results": {"notes": ["They are fitted to E = −Σ J e·e over pairs of unit vectors, so a positive J favours parallel spins. There are 7 couplings, out to 9.2 Å, which take in those of longer bonds. Of the couplings, 2 are too small to tell from none, and taken as none. The fit misses the energies by 0.00 meV per spin, where those energies span 1.6 meV per spin.", "All of one atom's couplings add up to: Os +1.41 meV. In such a sum each counts as positive where it favours this order. In the model, parallel spins lie 1.4 meV per spin above this order, with the structure held.", "Cooled in UppASD, the model ends in a spiral or canted state, 0.08 meV per spin below this order. That gain is 10.2% of the cooled state's energy. In that state the Os–Os pairs at 5.58 Å that are opposed in this order have a mean cosine of +0.37, and the Os–Os pairs at 7.28 Å that are parallel in this order have a mean cosine of −0.38.", "In a classical Monte Carlo (UppASD) the cooled state orders at 3.4 K, against 6.1 K in mean field. Since that state isn't the collinear order that was calculated, neither of its temperatures is given as a value.", "The remaining notes are on the crystal's structure and ground state.", "The crystal lies 11 meV per atom above another structure of this formula, one built by analogy with a form of Rb₄OsO₄, in space group I4/m.", "Without a U, the gap in r²SCAN of a compound with moments on an open d shell can be several times too narrow."]}, "run_times": {"this_property": ["r²SCAN single point, 20 runs (spin-polarised): from 8 s (18 atoms, 60 k-points) to 43 s (36 atoms, 36 k-points) on 16 vCPUs, summing to 6.1 min.", "UppASD, classical Heisenberg Monte Carlo temperature scan with the model's ground state (2 spins and 16 couplings per cell, supercells of some thousands of spins): 41 s on 16 vCPUs (AMD EPYC).", "Together these used 1.8 vCPU-hours."]}}